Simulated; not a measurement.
{"formula": "Bi4Ti3O12", "space_group": "Aea2", "property": "infrared spectrum", "method": {"name": "r²SCAN, from the harmonic vibrations at Γ and the Born charges", "program": "dft", "known_error": "In our tests of r²SCAN on 200 measured infrared and Raman lines of 41 crystals, half of the frequencies were within 1.6% and nine in ten within 7%, soft ones worst, but no intensity was compared with a measurement."}, "notes": ["By symmetry, the optical modes are 28A2, seen in Raman spectra alone; and 27A1 + 28B1 + 28B2, seen in both Raman and infrared spectra.", "Only a few kinds of bond are examined in naming a mode's motion, so it may also stretch others.", "The lines are at their harmonic, transverse frequencies, and a negative one is imaginary. Stability away from Γ wasn't calculated. Intensities are areas, averaged over directions and for a mole of the formula as it's written. A relative one has the largest as 100, and is null where symmetry forbids the line. Brackets give the direction of the field that is absorbed. Only the main shares of the kinetic energy are given.", "r²SCAN can greatly overstate the polar distortion of a salt of Pb or Bi, and the frequencies and the static permittivity may then be well off.", "The values leave out spin–orbit coupling.", "The remaining notes are on the crystal's structure and ground state.", "With spin–orbit coupling a gap in r²SCAN is usually too narrow, so it needn't be nearer the real one than the gap without."], "caution": "Some of these results are doubtful; see the notes after them.", "structure": {"cell": {"a": 5.425, "b": 33.003, "c": 5.478}, "sites": [["Bi", "8b", 0.0006, 0.0662, 0], ["Bi", "8b", 0.023, 0.2114, 0.0219], ["Ti", "4a", 0, 0, 0.4551], ["Ti", "8b", 0.002, 0.3723, 0.9498], ["O", "8b", 0.0578, 0.1801, 0.4408], ["O", "8b", 0.0701, 0.4416, 0.9042], ["O", "8b", 0.2059, 0.3766, 0.6389], ["O", "8b", 0.2272, 0.11, 0.7009], ["O", "8b", 0.2387, 0.2501, 0.7443], ["O", "8b", 0.2454, 0.0092, 0.1687]], "relaxed_in": "r²SCAN", "starting_structure": "a calculated one from the Materials Project"}, "values": {"infrared_active_lines": 83, "strongest_line_cm-1": null, "as_calculated_for_the_unstable_structure": {"strongest_line_cm-1": 243, "its_intensity_km_per_mol": 4434, "total_intensity_km_per_mol": 30506, "highest_polar_longitudinal_frequency_cm-1": 847, "lines": [{"frequency_cm-1": -54, "symmetry": "B2 (∥ b)", "relative_intensity": 2, "raman_active": true, "kinetic_energy": "O 96%"}, {"frequency_cm-1": 34, "symmetry": "B1 (∥ a)", "relative_intensity": 2, "raman_active": true, "kinetic_energy": "Bi 88%"}, {"frequency_cm-1": 36, "symmetry": "A1 (∥ c)", "relative_intensity": 1, "raman_active": true, "kinetic_energy": "Bi 87%"}, {"frequency_cm-1": 48, "symmetry": "B2 (∥ b)", "relative_intensity": 11, "raman_active": true, "kinetic_energy": "Bi 69%, O 24%"}, {"frequency_cm-1": 49, "symmetry": "A2", "relative_intensity": null, "raman_active": true, "kinetic_energy": "Bi 92%"}, {"frequency_cm-1": 51, "symmetry": "A2", "relative_intensity": null, "raman_active": true, "kinetic_energy": "Bi 90%"}, {"frequency_cm-1": 58, "symmetry": "B2 (∥ b)", "relative_intensity": 0, "raman_active": true, "kinetic_energy": "Bi 77%"}, {"frequency_cm-1": 67, "symmetry": "B2 (∥ b)", "relative_intensity": 0, "raman_active": true, "kinetic_energy": "Bi 95%"}, {"frequency_cm-1": 71, "symmetry": "B1 (∥ a)", "relative_intensity": 0, "raman_active": true, "kinetic_energy": "Bi 95%"}, {"frequency_cm-1": 72, "symmetry": "A2", "relative_intensity": null, "raman_active": true, "kinetic_energy": "Bi 97%"}, {"frequency_cm-1": 72, "symmetry": "A1 (∥ c)", "relative_intensity": 0, "raman_active": true, "kinetic_energy": "Bi 81%"}, {"frequency_cm-1": 72, "symmetry": "B2 (∥ b)", "relative_intensity": 0, "raman_active": true, "kinetic_energy": "Bi 94%"}, {"frequency_cm-1": 74, "symmetry": "B1 (∥ a)", "relative_intensity": 7, "raman_active": true, "kinetic_energy": "Bi 86%"}, {"frequency_cm-1": 79, "symmetry": "A2", "relative_intensity": null, "raman_active": true, "kinetic_energy": "Bi 99%"}, {"frequency_cm-1": 83, "symmetry": "A1 (∥ c)", "relative_intensity": 0, "raman_active": true, "kinetic_energy": "Bi 93%"}, {"frequency_cm-1": 91, "symmetry": "A1 (∥ c)", "relative_intensity": 0, "raman_active": true, "kinetic_energy": "Bi 80%"}, {"frequency_cm-1": 96, "symmetry": "B1 (∥ a)", "relative_intensity": 13, "raman_active": true, "kinetic_energy": "Bi 65%, O 26%"}, {"frequency_cm-1": 102, "symmetry": "B1 (∥ a)", "relative_intensity": 42, "raman_active": true, "kinetic_energy": "Bi 49%, O 39%"}, {"frequency_cm-1": 105, "symmetry": "A2", "relative_intensity": null, "raman_active": true, "kinetic_energy": "Bi 94%"}, {"frequency_cm-1": 111, "symmetry": "A2", "relative_intensity": null, "raman_active": true, "kinetic_energy": "Bi 91%"}, {"frequency_cm-1": 126, "symmetry": "A2", "relative_intensity": null, "raman_active": true, "kinetic_energy": "O 49%, Ti 36%, Bi 15%"}, {"frequency_cm-1": 131, "symmetry": "A1 (∥ c)", "relative_intensity": 25, "raman_active": true, "kinetic_energy": "O 51%, Bi 29%, Ti 21%"}, {"frequency_cm-1": 134, "symmetry": "B1 (∥ a)", "relative_intensity": 0, "raman_active": true, "kinetic_energy": "O 49%, Ti 35%, Bi 15%"}, {"frequency_cm-1": 134, "symmetry": "B2 (∥ b)", "relative_intensity": 21, "raman_active": true, "kinetic_energy": "O 45%, Bi 35%, Ti 19%"}, {"frequency_cm-1": 142, "symmetry": "A1 (∥ c)", "relative_intensity": 0, "raman_active": true, "kinetic_energy": "Bi 73%, O 23%"}, {"frequency_cm-1": 144, "symmetry": "B2 (∥ b)", "relative_intensity": 4, "raman_active": true, "kinetic_energy": "Bi 51%, O 28%, Ti 21%"}, {"frequency_cm-1": 148, "symmetry": "A1 (∥ c)", "relative_intensity": 0, "raman_active": true, "kinetic_energy": "O 56%, Ti 38%"}, {"frequency_cm-1": 151, "symmetry": "B1 (∥ a)", "relative_intensity": 0, "raman_active": true, "kinetic_energy": "Bi 76%, O 19%"}, {"frequency_cm-1": 163, "symmetry": "B2 (∥ b)", "relative_intensity": 1, "raman_active": true, "kinetic_energy": "O 45%, Bi 43%"}, {"frequency_cm-1": 175, "symmetry": "A1 (∥ c)", "relative_intensity": 0, "raman_active": true, "kinetic_energy": "O 84%"}, {"frequency_cm-1": 175, "symmetry": "B2 (∥ b)", "relative_intensity": 2, "raman_active": true, "kinetic_energy": "O 88%"}, {"frequency_cm-1": 180, "symmetry": "B2 (∥ b)", "relative_intensity": 5, "raman_active": true, "kinetic_energy": "O 46%, Ti 30%, Bi 25%"}, {"frequency_cm-1": 187, "symmetry": "A1 (∥ c)", "relative_intensity": 2, "raman_active": true, "kinetic_energy": "O 67%, Bi 17%, Ti 16%"}, {"frequency_cm-1": 187, "symmetry": "B1 (∥ a)", "relative_intensity": 0, "raman_active": true, "kinetic_energy": "O 68%, Bi 19%"}, {"frequency_cm-1": 194, "symmetry": "A2", "relative_intensity": null, "raman_active": true, "kinetic_energy": "O 88%"}, {"frequency_cm-1": 202, "symmetry": "B1 (∥ a)", "relative_intensity": 0, "raman_active": true, "kinetic_energy": "O 76%"}, {"frequency_cm-1": 202, "symmetry": "A1 (∥ c)", "relative_intensity": 5, "raman_active": true, "kinetic_energy": "O 61%, Ti 23%, Bi 16%"}, {"frequency_cm-1": 208, "symmetry": "A2", "relative_intensity": null, "raman_active": true, "kinetic_energy": "O 73%, Ti 26%"}, {"frequency_cm-1": 214, "symmetry": "A1 (∥ c)", "relative_intensity": 1, "raman_active": true, "kinetic_energy": "O 75%, Bi 17%"}, {"frequency_cm-1": 218, "symmetry": "B2 (∥ b)", "relative_intensity": 0, "raman_active": true, "kinetic_energy": "O 65%, Ti 31%"}, {"frequency_cm-1": 224, "symmetry": "A2", "relative_intensity": null, "raman_active": true, "kinetic_energy": "O 80%, Ti 19%"}, {"frequency_cm-1": 226, "symmetry": "B1 (∥ a)", "relative_intensity": 9, "raman_active": true, "kinetic_energy": "Ti 59%, O 40%"}, {"frequency_cm-1": 229, "symmetry": "B1 (∥ a)", "relative_intensity": 0, "raman_active": true, "kinetic_energy": "O 76%, Ti 21%"}, {"frequency_cm-1": 232, "symmetry": "A1 (∥ c)", "relative_intensity": 0, "raman_active": true, "kinetic_energy": "O 86%"}, {"frequency_cm-1": 239, "symmetry": "B2 (∥ b)", "relative_intensity": 9, "raman_active": true, "kinetic_energy": "O 79%, Ti 20%"}, {"frequency_cm-1": 243, "symmetry": "B1 (∥ a)", "relative_intensity": 100, "raman_active": true, "kinetic_energy": "O 52%, Ti 45%"}, {"frequency_cm-1": 252, "symmetry": "B1 (∥ a)", "relative_intensity": 24, "raman_active": true, "kinetic_energy": "Ti 57%, O 41%"}, {"frequency_cm-1": 253, "symmetry": "A1 (∥ c)", "relative_intensity": 6, "raman_active": true, "kinetic_energy": "O 67%, Ti 26%"}, {"frequency_cm-1": 254, "symmetry": "A2", "relative_intensity": null, "raman_active": true, "kinetic_energy": "O 61%, Ti 36%"}, {"frequency_cm-1": 266, "symmetry": "A2", "relative_intensity": null, "raman_active": true, "kinetic_energy": "O 62%, Ti 38%"}, {"frequency_cm-1": 269, "symmetry": "B2 (∥ b)", "relative_intensity": 4, "raman_active": true, "kinetic_energy": "O 88%"}, {"frequency_cm-1": 272, "symmetry": "B1 (∥ a)", "relative_intensity": 9, "raman_active": true, "kinetic_energy": "O 82%, Ti 16%"}, {"frequency_cm-1": 273, "symmetry": "B2 (∥ b)", "relative_intensity": 1, "raman_active": true, "kinetic_energy": "O 70%, Ti 29%"}, {"frequency_cm-1": 278, "symmetry": "A1 (∥ c)", "relative_intensity": 83, "raman_active": true, "kinetic_energy": "O 63%, Ti 36%", "motion": "stretches Ti–O"}, {"frequency_cm-1": 290, "symmetry": "B1 (∥ a)", "relative_intensity": 1, "raman_active": true, "kinetic_energy": "O 83%, Ti 16%"}, {"frequency_cm-1": 297, "symmetry": "A2", "relative_intensity": null, "raman_active": true, "kinetic_energy": "O 97%"}, {"frequency_cm-1": 298, "symmetry": "B2 (∥ b)", "relative_intensity": 1, "raman_active": true, "kinetic_energy": "O 68%, Ti 28%"}, {"frequency_cm-1": 303, "symmetry": "A1 (∥ c)", "relative_intensity": 0, "raman_active": true, "kinetic_energy": "O 69%, Ti 31%"}, {"frequency_cm-1": 310, "symmetry": "B1 (∥ a)", "relative_intensity": 1, "raman_active": true, "kinetic_energy": "O 65%, Ti 33%"}, {"frequency_cm-1": 314, "symmetry": "A1 (∥ c)", "relative_intensity": 30, "raman_active": true, "kinetic_energy": "O 61%, Ti 37%"}, {"frequency_cm-1": 320, "symmetry": "A2", "relative_intensity": null, "raman_active": true, "kinetic_energy": "O 88%"}, {"frequency_cm-1": 325, "symmetry": "A2", "relative_intensity": null, "raman_active": true, "kinetic_energy": "O 89%"}, {"frequency_cm-1": 325, "symmetry": "B2 (∥ b)", "relative_intensity": 0, "raman_active": true, "kinetic_energy": "O 54%, Ti 45%", "motion": "stretches Ti–O"}, {"frequency_cm-1": 328, "symmetry": "B1 (∥ a)", "relative_intensity": 1, "raman_active": true, "kinetic_energy": "O 74%, Ti 26%"}, {"frequency_cm-1": 337, "symmetry": "A1 (∥ c)", "relative_intensity": 7, "raman_active": true, "kinetic_energy": "O 93%"}, {"frequency_cm-1": 358, "symmetry": "B1 (∥ a)", "relative_intensity": 0, "raman_active": true, "kinetic_energy": "O 94%"}, {"frequency_cm-1": 361, "symmetry": "A2", "relative_intensity": null, "raman_active": true, "kinetic_energy": "O 55%, Ti 44%"}, {"frequency_cm-1": 363, "symmetry": "B2 (∥ b)", "relative_intensity": 12, "raman_active": true, "kinetic_energy": "O 60%, Ti 38%"}, {"frequency_cm-1": 367, "symmetry": "A1 (∥ c)", "relative_intensity": 5, "raman_active": true, "kinetic_energy": "O 92%"}, {"frequency_cm-1": 369, "symmetry": "A2", "relative_intensity": null, "raman_active": true, "kinetic_energy": "O 90%"}, {"frequency_cm-1": 370, "symmetry": "B2 (∥ b)", "relative_intensity": 71, "raman_active": true, "kinetic_energy": "O 58%, Ti 41%"}, {"frequency_cm-1": 377, "symmetry": "A1 (∥ c)", "relative_intensity": 0, "raman_active": true, "kinetic_energy": "O 94%"}, {"frequency_cm-1": 382, "symmetry": "B2 (∥ b)", "relative_intensity": 0, "raman_active": true, "kinetic_energy": "O 84%, Ti 15%"}, {"frequency_cm-1": 388, "symmetry": "A2", "relative_intensity": null, "raman_active": true, "kinetic_energy": "O 84%"}, {"frequency_cm-1": 388, "symmetry": "A1 (∥ c)", "relative_intensity": 0, "raman_active": true, "kinetic_energy": "O 91%"}, {"frequency_cm-1": 395, "symmetry": "B2 (∥ b)", "relative_intensity": 0, "raman_active": true, "kinetic_energy": "O 93%"}, {"frequency_cm-1": 398, "symmetry": "B1 (∥ a)", "relative_intensity": 0, "raman_active": true, "kinetic_energy": "Ti 61%, O 36%"}, {"frequency_cm-1": 399, "symmetry": "A1 (∥ c)", "relative_intensity": 3, "raman_active": true, "kinetic_energy": "O 95%"}, {"frequency_cm-1": 407, "symmetry": "A2", "relative_intensity": null, "raman_active": true, "kinetic_energy": "O 84%, Ti 16%"}, {"frequency_cm-1": 410, "symmetry": "A2", "relative_intensity": null, "raman_active": true, "kinetic_energy": "Ti 50%, O 49%"}, {"frequency_cm-1": 411, "symmetry": "B1 (∥ a)", "relative_intensity": 0, "raman_active": true, "kinetic_energy": "O 98%"}, {"frequency_cm-1": 437, "symmetry": "B1 (∥ a)", "relative_intensity": 2, "raman_active": true, "kinetic_energy": "O 83%, Ti 17%", "motion": "stretches Ti–O"}, {"frequency_cm-1": 438, "symmetry": "B2 (∥ b)", "relative_intensity": 3, "raman_active": true, "kinetic_energy": "O 90%"}, {"frequency_cm-1": 444, "symmetry": "B1 (∥ a)", "relative_intensity": 8, "raman_active": true, "kinetic_energy": "O 95%"}, {"frequency_cm-1": 456, "symmetry": "B2 (∥ b)", "relative_intensity": 0, "raman_active": true, "kinetic_energy": "O 90%"}, {"frequency_cm-1": 456, "symmetry": "A1 (∥ c)", "relative_intensity": 3, "raman_active": true, "kinetic_energy": "O 85%", "motion": "stretches Ti–O"}, {"frequency_cm-1": 462, "symmetry": "A2", "relative_intensity": null, "raman_active": true, "kinetic_energy": "O 100%"}, {"frequency_cm-1": 481, "symmetry": "B1 (∥ a)", "relative_intensity": 0, "raman_active": true, "kinetic_energy": "O 98%"}, {"frequency_cm-1": 483, "symmetry": "A2", "relative_intensity": null, "raman_active": true, "kinetic_energy": "O 85%"}, {"frequency_cm-1": 484, "symmetry": "B2 (∥ b)", "relative_intensity": 22, "raman_active": true, "kinetic_energy": "O 89%", "motion": "stretches Ti–O"}, {"frequency_cm-1": 489, "symmetry": "A2", "relative_intensity": null, "raman_active": true, "kinetic_energy": "O 88%", "motion": "stretches Ti–O"}, {"frequency_cm-1": 508, "symmetry": "B1 (∥ a)", "relative_intensity": 13, "raman_active": true, "kinetic_energy": "O 99%", "motion": "stretches Ti–O"}, {"frequency_cm-1": 512, "symmetry": "A1 (∥ c)", "relative_intensity": 2, "raman_active": true, "kinetic_energy": "O 75%, Ti 24%", "motion": "stretches Ti–O"}, {"frequency_cm-1": 513, "symmetry": "A2", "relative_intensity": null, "raman_active": true, "kinetic_energy": "O 94%", "motion": "stretches Ti–O"}, {"frequency_cm-1": 516, "symmetry": "B2 (∥ b)", "relative_intensity": 1, "raman_active": true, "kinetic_energy": "O 75%, Ti 24%", "motion": "stretches Ti–O"}, {"frequency_cm-1": 528, "symmetry": "B1 (∥ a)", "relative_intensity": 0, "raman_active": true, "kinetic_energy": "O 96%"}, {"frequency_cm-1": 549, "symmetry": "A1 (∥ c)", "relative_intensity": 6, "raman_active": true, "kinetic_energy": "O 96%", "motion": "stretches Ti–O"}, {"frequency_cm-1": 552, "symmetry": "B2 (∥ b)", "relative_intensity": 0, "raman_active": true, "kinetic_energy": "O 94%", "motion": "stretches Ti–O"}, {"frequency_cm-1": 553, "symmetry": "A2", "relative_intensity": null, "raman_active": true, "kinetic_energy": "O 96%"}, {"frequency_cm-1": 558, "symmetry": "B1 (∥ a)", "relative_intensity": 26, "raman_active": true, "kinetic_energy": "O 97%", "motion": "stretches Ti–O"}, {"frequency_cm-1": 566, "symmetry": "A1 (∥ c)", "relative_intensity": 18, "raman_active": true, "kinetic_energy": "O 93%", "motion": "stretches Ti–O"}, {"frequency_cm-1": 587, "symmetry": "B2 (∥ b)", "relative_intensity": 0, "raman_active": true, "kinetic_energy": "O 88%"}, {"frequency_cm-1": 609, "symmetry": "A1 (∥ c)", "relative_intensity": 9, "raman_active": true, "kinetic_energy": "O 97%", "motion": "stretches Ti–O"}, {"frequency_cm-1": 654, "symmetry": "B2 (∥ b)", "relative_intensity": 7, "raman_active": true, "kinetic_energy": "O 71%, Ti 28%", "motion": "stretches Ti–O"}, {"frequency_cm-1": 666, "symmetry": "B1 (∥ a)", "relative_intensity": 8, "raman_active": true, "kinetic_energy": "O 78%, Ti 22%", "motion": "stretches Ti–O"}, {"frequency_cm-1": 667, "symmetry": "A2", "relative_intensity": null, "raman_active": true, "kinetic_energy": "O 78%, Ti 22%", "motion": "stretches Ti–O"}, {"frequency_cm-1": 780, "symmetry": "A2", "relative_intensity": null, "raman_active": true, "kinetic_energy": "O 94%", "motion": "stretches Ti–O"}, {"frequency_cm-1": 781, "symmetry": "B1 (∥ a)", "relative_intensity": 0, "raman_active": true, "kinetic_energy": "O 94%", "motion": "stretches Ti–O"}, {"frequency_cm-1": 796, "symmetry": "B2 (∥ b)", "relative_intensity": 30, "raman_active": true, "kinetic_energy": "O 77%, Ti 23%", "motion": "stretches Ti–O"}, {"frequency_cm-1": 830, "symmetry": "A2", "relative_intensity": null, "raman_active": true, "kinetic_energy": "O 96%", "motion": "stretches Ti–O"}, {"frequency_cm-1": 847, "symmetry": "A1 (∥ c)", "relative_intensity": 0, "raman_active": true, "kinetic_energy": "O 75%, Ti 25%", "motion": "stretches Ti–O"}]}}, "ground_state": {"method": "r²SCAN", "program": "dft", "energy_above_hull_meV_per_atom": 0, "magnetic_order": "none"}, "notes_on_the_results": {"notes": ["The second strongest line, at 278 cm⁻¹, is 83% as strong as the strongest, so a small error could make them change places. No line or strength counts as a value, since the structure is unstable.", "The Born charges, as means over directions and each element's atoms, are 4.79 for Bi, 5.69 for Ti and −3.02 for O. A line's dipole needn't follow from the mean Born charges, since their principal values run from −5.34 to −1.44 for O.", "An imaginary frequency means that in r²SCAN the crystal would distort along that vibration. Moving the atoms along the vibration at 54i cm⁻¹ would lower the space group to Pc.", "The remaining notes are on the crystal's structure and ground state.", "The ground state's band edges weren't searched for again with spin–orbit coupling, so its gap with that may be too wide.", "Without spin–orbit coupling, a wide gap in r²SCAN of an oxide of Bi is typically within about 10% of the measured edge of absorption."]}, "run_times": {"this_property": ["r²SCAN DFPT Γ-point phonons, permittivity and Born charges with their ground state (38 atoms, 30 k-points, further k-points of its own for the field's response): 5.8 min on 16 vCPUs (AMD EPYC)."]}}